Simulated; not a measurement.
{"formula": "Ti4Ni2O", "space_group": "Fd-3m", "property": "the elastic constants, and the bulk, shear and Young's moduli, in HSE06+D3", "method": {"name": "small strains in HSE06, starting from the crystal as relaxed in HSE06+D3", "program": "dft", "run_in": "HSE06+D3", "in_general": "The crystal is relaxed in HSE06, with D3 dispersion if its ground state is in HSE06+D3 or has layers, chains or molecules, and strained slightly along each independent direction, in its magnetic order. Each cell's atoms are relaxed on a coarse k-mesh, and r²SCAN's change of stress on a fine one corrects for that, except in magnetic, correlated or nearly gapless insulators. The moduli are Hill's means at 0 K. The DFT code relaxes the crystal and each strained cell's atoms, and gives the stresses. Our own scripts combine them and fit the constants.", "caveats": ["Those differ slightly, which adds to the error of any difference between the runs, and can by itself fail a check."]}, "caution": "Some of these results are doubtful; see the notes after them.", "structure": {"origin_choice": 2, "cell": {"a": 11.088}, "sites": [["Ti", "16c", 0, 0, 0], ["Ti", "48f", 0.442, 0.125, 0.125], ["Ni", "32e", 0.2073, 0.2073, 0.2073], ["O", "16d", 0.5, 0.5, 0.5]], "relaxed_in": "HSE06+D3", "starting_structure": "a measured one from the Crystallography Open Database"}, "values": {"bulk_modulus_in_HSE06+D3_in_GPa": 207, "shear_modulus_in_HSE06+D3_in_GPa": 124, "Young's_modulus_in_HSE06+D3_in_GPa": 310}, "notes_on_the_results": {"notes": ["The DFT code strained the relaxed crystal in HSE06+D3. Its largest moment is 0.54 μB. Its stresses are corrected for a coarse k-mesh by runs of r²SCAN+rVV10. r²SCAN has next to no gap there, so that correction is rough.", "Elastic constants in GPa (atoms relaxed under strains of about 2%): C₁₁ = 363, C₁₂ = 129, C₄₄ = 128.", "A polycrystal, by Hill's mean: bulk modulus 207 GPa, shear modulus 124 GPa, Young's modulus 310 GPa, Poisson's ratio 0.25.", "With 27 k-points on the coarse mesh in place of 16, the bulk and shear moduli are 206 and 123 GPa, and single strains' stiffnesses move by up to 1%.", "Held at the hybrid's lattice and not its own, and with its atoms relaxed, r²SCAN+rVV10 gives a bulk modulus of 223 GPa and a shear modulus of 110 GPa."], "on_the_method": {"caveats": ["The DFT code strained the relaxed crystal in HSE06+D3. Its largest moment is 0.54 μB. Its stresses are corrected for a coarse k-mesh by runs of r²SCAN+rVV10.", "r²SCAN has next to no gap there, so that correction is rough.", "With 27 k-points on the coarse mesh in place of 16, the bulk and shear moduli are 206 and 123 GPa, and single strains' stiffnesses move by up to 1%."]}}, "run_times": {"this_calculation": ["r²SCAN+rVV10 relaxation in a fixed cell for the elastic constants, 6 runs (28 atoms, 8×8×8 k-mesh, spin-polarised): from 2.0 min (4 steps) to 12 min (5 steps) on 16 vCPUs, summing to 45 min.", "HSE06+D3 relaxation in a fixed cell for the elastic constants, 3 runs (28 atoms, 16 k-points, spin-polarised): from 7.4 min (4 steps) to 24 min (5 steps) on 16 vCPUs (AMD EPYC), summing to 50 min.", "r²SCAN+rVV10 single point for the elastic constants, 6 runs (28 atoms, spin-polarised): from 12 s (16 k-points) to 22 s (3×3×3 k-mesh) on 4 vCPUs (AMD EPYC), summing to 1.8 min.", "r²SCAN+rVV10 single point for the elastic constants, 2 runs (28 atoms, 3×3×3 k-mesh, spin-polarised): 11 to 19 s each on 16 vCPUs.", "r²SCAN+rVV10 single point for the elastic constants, 2 runs (28 atoms, 16 k-points, spin-polarised): 32 to 61 s each on 4 vCPUs (AMD EPYC).", "r²SCAN+rVV10 single point for the elastic constants, 6 runs (28 atoms, 8×8×8 k-mesh, spin-polarised): 41 s to 6.7 min each on 16 vCPUs, summing to 16 min.", "HSE06+D3 single point for the elastic constants, 2 runs (28 atoms, 3×3×3 k-mesh, spin-polarised): 8.0 to 18 min each on 32 vCPUs.", "Together these used 44 vCPU-hours."]}}